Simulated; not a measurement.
{"formula": "Sc2O(TeO3)2", "space_group": "C2/c", "property": "effective masses", "method": {"name": "r²SCAN without spin–orbit coupling or phonons, as the bare bands' conductivity masses, averaged over each edge's carriers at 300 K", "program": "The DFT code and BoltzTraP2 26.3.1", "known_error": "We have no test on bands as narrow as its holes', whose masses depend strongly on the functional, and whose real carriers often hop as small polarons, while in our tests the electrons' masses of 12 semiconductors were 8% off HSE06's."}, "notes": ["A carrier's mass is the harmonic mean over directions.", "The distance to the next band is the least at one k-point, among the states within 0.1 eV of the edge.", "Spin–orbit coupling on its heavy atoms can change the masses markedly.", "Coordinates of k are in the reciprocal axes of the conventional cell.", "The remaining notes are on the crystal's structure and ground state.", "The gap in r²SCAN is typically 20 to 30% too narrow, by our tests."], "structure": {"cell": {"a": 9.273, "b": 8.039, "c": 9.933, "beta": 115.13}, "sites": [["Sc", "8f", 0.131, 0.0734, 0.4396], ["Te", "8f", 0.2154, 0.2549, 0.8009], ["O", "4e", 0, 0.9455, 0.25], ["O", "8f", 0.0992, 0.118, 0.0732], ["O", "8f", 0.1942, 0.4296, 0.0786], ["O", "8f", 0.2209, 0.2846, 0.3563]], "relaxed_in": "r²SCAN", "starting_structure": "a calculated one from the Alexandria database"}, "values": {"electron_mass_mₑ": 2.1, "electron_masses_by_direction_mₑ": {"at 4° from c": 1.1, "along b": 2.8, "at 4° from the normal to the bc plane": 6.0}, "electron_density_of_states_mass_mₑ": 5.7, "effective_density_of_conduction_states_at_300_K_per_cm3": 3.4e+20, "conduction_bottom_at": "near k = (0.19, 0.39, 0.41)", "distance_to_the_next_conduction_band_eV": 0.0, "hole_mass_mₑ": 8.1, "hole_masses_by_direction_mₑ": {"along a": 5.9, "along b": 6.5, "normal to the ab plane": 22}, "hole_density_of_states_mass_mₑ": 9.5, "effective_density_of_valence_states_at_300_K_per_cm3": 7.3e+20, "valence_top_at": "Γ", "distance_to_the_next_valence_band_eV": 0.0}, "ground_state": {"method": "r²SCAN", "program": "dft", "energy_above_hull_meV_per_atom": 80, "magnetic_order": "none"}, "run_times": {"this_property": ["r²SCAN single point with band energies, 6 runs (22 atoms, 36 k-points): from 10 s (bands at 140 k-points) to 27 s (bands at 320 k-points) on 16 vCPUs (AMD EPYC), summing to 1.9 min.", "r²SCAN single point with band energies (22 atoms, 36 k-points, bands at 2 k-points): 10 s on 4 vCPUs (AMD EPYC).", "BoltzTraP2, band interpolation and Boltzmann transport (22 atoms, 7 bands, 700 irreducible k-points): 23 s on 4 vCPUs (AMD EPYC).", "Together these used 33 vCPU-minutes."]}}